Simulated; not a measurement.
{"formula": "Cs2LiSbCl6", "space_group": "Fm-3m", "property": "spin–orbit splittings at the band edges", "method": {"name": "r²SCAN with spin–orbit coupling", "program": "dft", "known_error": "In our tests on 11 semiconductors with no atom heavier than tellurium, r²SCAN's split-off energies were typically 5% under the measured ones (in Carrier and Wei, arXiv:cond-mat/0403409), while its gaps are usually too narrow, and its spin splittings have had only one test against measurement (Sakano et al., arXiv:1205.3005)."}, "notes": ["The bands, and so the gap, were made self-consistent with spin–orbit coupling, with no atom moved.", "The crystal has an inversion, which with time reversal keeps every level twofold, so no band's spins are split.", "The remaining notes are on the crystal's structure and ground state.", "The gap of a halide in r²SCAN+rVV10 is typically 25 to 35% too narrow, by our tests.", "With spin–orbit coupling a gap in r²SCAN+rVV10 is usually too narrow, so it needn't be nearer the real one than the gap without."], "structure": {"cell": {"a": 10.413}, "sites": [["Cs", "8c", 0.25, 0.25, 0.25], ["Li", "4a", 0, 0, 0], ["Sb", "4b", 0.5, 0.5, 0.5], ["Cl", "24e", 0.246, 0, 0]], "relaxed_in": "r²SCAN+rVV10", "starting_structure": "a calculated one from the Materials Project"}, "values": {"r²SCAN_gap_without_the_coupling_eV": 3.25, "r²SCAN_gap_with_the_coupling_eV": 3.03, "valence_top_at": "X", "conduction_bottom_at": "Γ", "valence_spin_splitting_meV": 0, "valence_spin_splitting_coefficient_α_eV_Å": 0, "conduction_spin_splitting_meV": 0, "conduction_spin_splitting_coefficient_α_eV_Å": 0}, "ground_state": {"method": "r²SCAN+rVV10", "program": "dft", "energy_above_hull_meV_per_atom": 0, "magnetic_order": "none"}, "notes_on_the_results": {"notes": ["Without the coupling, the conduction edge at L has three levels within 1.10 eV. With it, the second pair of levels there lies 1.05 eV higher than the first, and the third 1.37 eV higher. The closest fit to one threefold level has a split-off energy of 586 meV. That doesn't count as a value, since levels so far apart may be unrelated, and fit by chance.", "Without the coupling, the valence edge isn't a threefold level that lies clear of the other bands, so it gets no split-off energy."]}, "run_times": {"this_property": ["r²SCAN single point, 2 runs (10 atoms): 6 s (3×3×3 k-mesh) and 7 s (5×5×5 k-mesh) on 4 vCPUs (Intel Xeon).", "r²SCAN single point with band energies, 2 runs (10 atoms, 3×3×3 k-mesh): 5 s (bands at 6 k-points) and 8 s (bands at 22 k-points) on 4 vCPUs (Intel Xeon).", "r²SCAN+SOC single point with band energies (10 atoms, 3×3×3 k-mesh, with a search for the band edges over many further k-points): 7 s on 16 vCPUs (AMD EPYC).", "Together these used 3.6 vCPU-minutes."]}}